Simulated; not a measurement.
{"formula": "Mg3ZnO4", "space_group": "P-43m", "property": "point defect", "of": {"defect": "interstitial H"}, "method": {"name": "HSE06 supercell at one k-point, with the atoms held where r²SCAN left them after a search in PBEsol, and corrected for its size", "program": "VASP 6.6.1, with our DFT code for the band gap and the permittivities, and pydefect 0.10.1 for the correction"}, "notes": ["Charges from +1 to −1 were calculated, in a supercell of 72 atoms whose images lie 10.2 Å apart. There, at one mean-value k-point, away from Γ, VASP relaxed ten defect structures with PBEsol, and then, with r²SCAN, the best at each charge that the defect held. A relaxation stops, often at its first step in the second functional, once it is predicted to gain under 4 meV more in the first or 8 meV in the second, and that gain is counted. One that runs out of steps may have up to 50 meV left. The size correction (after Kumagai and Oba) uses a static permittivity of 6.3.", "Only its likeliest places were calculated, so a lower one may have been missed. Only the nearest neighbours are listed, so longer bonds may be left out.", "The remaining notes are on the crystal's structure and ground state.", "The gap in r²SCAN is typically 20 to 30% too narrow, by our tests."], "caution": "Some of these results are doubtful; see the notes after them.", "values": {"host_band_gap_eV": 4.45, "stable_charges": null, "transition_levels": [{"charges": "+1/-1", "above_valence_band_eV": null, "below_conduction_band_eV": null}]}, "structure": {"cell": {"a": 4.557}, "sites": [["Mg", "3c", 0, 0.5, 0.5], ["Zn", "1a", 0, 0, 0], ["O", "4e", 0.2518, 0.2518, 0.2518]], "relaxed_in": "r²SCAN", "starting_structure": "a calculated one from the Alexandria database"}, "ground_state": {"method": "r²SCAN", "program": "our DFT code", "energy_above_hull_meV_per_atom": 107, "magnetic_order": "none"}, "notes_on_the_results": {"notes": ["VASP then ran HSE06 on three of the defect's structures and on the perfect cell, with the atoms held. Those are the states that were stable in r²SCAN or might become so, and the hybrid hasn't tested any other charge. The valence-band top is the perfect cell's highest level, moved by r²SCAN's step from its k-point to the true top, and the gap of 4.5 eV is HSE06's by our DFT code.", "As the Fermi level rises through the gap, the defect's charge seems to go from +1 to −1. (+1/−1) isn't settled: at a charge of 0, the study in r²SCAN, with self-interaction taken out, traps its electron, and the hybrid binds it less than that study does, and by under 0.6 eV if at all, on a structure from that study. Whatever that state's energy, the charges +1 and −1 cross 3.91 eV above the valence-band top and 0.54 eV below the conduction-band bottom, so the donor level is at least that deep. The charge of −1 may not be stable at all, since the state at a charge of 0 may lie lower.", "Counting from the valence-band top, the study from r²SCAN's energies, in the same gap, has (+1/0) at 3.66 eV; (0/−1) unsettled at 3.98 eV. That study's energy at a charge of 0 isn't plain r²SCAN's, whose self-interaction tends to spread a carrier. The trapped electron's energy is taken from its orbital, as calculated in the same structure without that carrier. Not all of that study's levels are settled.", "At a charge of +1, it has 1 O at 0.98 Å. At a charge of −1, it has 1 Zn at 1.74 Å and 3 Mg at 1.87 Å.", "With self-interaction taken out, the study in r²SCAN traps an electron 0.80 eV from the conduction-band bottom, at a charge of 0. Methods can differ by half an eV or more on such a carrier, even on one structure.", "These further numbers aren't settled. A state at a charge of 0 isn't counted, since a carrier is bound less than in r²SCAN with its self-interaction taken out. If it is counted, then by HSE06's own states, at +1, 0 and −1, (+1/0) lies 0.03 eV inside the conduction band.", "HSE06 often makes so wide a gap too narrow, by a few tenths of an eV or, in the widest, by over 2 eV, so levels may lie further from one edge or both than is given, and one just inside the true gap may be missed.", "The remaining notes are on the crystal's structure and ground state.", "Another structure of this formula, one from the Materials Project in space group Pm-3m, lies 85 meV per atom below the crystal."], "on_the_method": {"known_error": "This sort of defect wasn't checked systematically, but donors' levels deeper than 0.1 eV were 0.3 eV from measured ones on average, and anion vacancies' 0.5 eV."}}, "run_times": {"this_property": ["Our DFT code, r²SCAN single point (8 atoms, 5×5×5 k-mesh): 5 s on 4 vCPUs (AMD EPYC).", "Our DFT code, HSE06 single point with band energies (8 atoms, 54 k-points, bands at 1 k-point): 9 s on 16 vCPUs (AMD EPYC).", "Our DFT code, r²SCAN single point with band energies (8 atoms, 256 k-points, bands at 4 k-points): 7 s on 4 vCPUs (AMD EPYC).", "Our DFT code, r²SCAN DFPT Γ-point phonons, permittivity and Born charges with their ground state (8 atoms, 5×5×5 k-mesh, further k-points of its own for the field's response): 24 s on 4 vCPUs (AMD EPYC).", "pydefect, finite-size charge corrections, 15 runs: 2 to 3 s each on 4 vCPUs (AMD EPYC), summing to 40 s.", "Its runs, timed or not, include those on the perfect crystal, and the semilocal search for the defect's structures."]}}